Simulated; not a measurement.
{"formula": "Ca10V6O25", "space_group": "P-6", "property": "large polarons", "method": {"name": "r²SCAN, by Fröhlich's model and Feynman's solution of it, from the band masses, the Born charges and the vibrations at Γ", "program": "dft", "known_error": "In our tests on six simple semiconductors and halides, the electrons' coupling lay within 20% of the value that follows from measurements in five (listed by Devreese, arXiv:cond-mat/0004497) and was half of it in CuCl (whose measured phonon we took from memory), and holes, edges of d or f bands and compounds of Pb, Bi or Po weren't tested."}, "notes": ["Masses are in electron masses, at the polar phonons' energy from each band edge, and α is the Fröhlich coupling. The model leaves out short-range forces, which can trap a carrier whatever its α.", "The remaining notes are on the crystal's structure and ground state.", "In our tests on thirteen oxides of pentavalent V, the gap in r²SCAN was from 13% narrower than the measured one to 30% wider, and more often wider."], "caution": "Some of these results are doubtful; see the notes after them.", "structure": {"cell": {"a": 9.944, "c": 6.86}, "sites": [["Ca", "2g", 0, 0, 0.2448], ["Ca", "2h", "1/3", "2/3", 0.2512], ["Ca", "3j", 0.4591, 0.1013, 0], ["Ca", "3k", 0.3834, 0.3233, 0.5], ["V", "3j", 0.0862, 0.72, 0], ["V", "3k", 0.0264, 0.3044, 0.5], ["O", "1e", "2/3", "1/3", 0], ["O", "3j", 0.0241, 0.8504, 0], ["O", "3j", 0.19, 0.4749, 0], ["O", "3k", 0.076, 0.8802, 0.5], ["O", "3k", 0.1582, 0.4981, 0.5], ["O", "6l", 0.0215, 0.6002, 0.1979], ["O", "6l", 0.3436, 0.097, 0.3069]], "relaxed_in": "r²SCAN", "starting_structure": "a calculated one from the Materials Project"}, "values": {"electron_frohlich_coupling": null, "electron_polaron_binding_meV": null, "electron_polaron_mass_m_e": null, "hole_frohlich_coupling": null, "hole_polaron_binding_meV": null, "hole_polaron_mass_m_e": null, "mean_longitudinal_polar_phonon_meV": null}, "ground_state": {"method": "r²SCAN", "program": "dft", "energy_above_hull_meV_per_atom": 0, "magnetic_order": "none"}, "notes_on_the_results": {"notes": ["A vibration at Γ is too near zero to tell whether the crystal would distort. It lies at 21i cm⁻¹, and its kinetic energy is 66% O and 27% Ca.", "ε∞ is 3.36. What follows is for the undistorted crystal, and leaves out any vibration that stays imaginary with the long wave's own field. By the others, 1/ε∞ − 1/ε₀, as a mean over directions, is 0.199. The longitudinal polar modes that screen most lie between 24 and 116 meV. One mean stands for them only roughly. Of all this, only ε∞ counts as a value.", "Electrons, at A: the conductivity mass is 11, and α uses ⟨√m⟩² = 22. Summed over the polar modes, α is 16.25, and with a mean phonon of 52 meV the length √(ħ/2mω) is 1.8 Å. The polaron is bound by 1600 meV, and its mass is 11000. By direction and band, the masses run from about 11 to 56 or more, so one mass stands for them only roughly. The polaron's binding and mass are unsure, since so strongly coupled a carrier may well trap itself and hop, which a large polaron's model doesn't describe. None of these numbers for the electrons counts as a value, since the crystal may distort, and since their band is so far from a parabola that the fitted conductivity mass may be far too light.", "Holes, at M: their bands are flat in some direction, so they have no mass, and the model doesn't apply.", "The remaining notes are on the crystal's structure and ground state.", "The crystal's relaxation began in space group P3 with 41 atoms in the primitive cell, and ended within 0.03 Å of the higher symmetry of space group P-6.", "Learned potentials relaxed some other structures of this formula and put them higher, and DFT didn't calculate them, so one may still be lower."]}, "run_times": {"this_property": ["r²SCAN DFPT Γ-point phonons, permittivity and Born charges with their ground state (41 atoms, 36 k-points, further k-points of its own for the field's response): 10 s on one H100 GPU.", "r²SCAN single point with band energies, 2 runs (41 atoms, 18 k-points): 34 s (bands at 77 k-points) and 76 s (bands at 189 k-points) on 16 vCPUs (AMD EPYC).", "Together these used 29 vCPU-minutes and 10 s of an H100."]}}